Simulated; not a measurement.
{"formula": "CaMg2Sn2", "space_group": "I4/mmm", "property": "optical response and colour of a metal", "method": {"name": "r²SCAN", "program": "dft", "known_error": "In our tests on 21 metals, its reflectance near 633 nm missed the measured one by 4 percentage points in the median, but by 19 to 28 in copper, TiN and AuAl₂, and in an earlier test by 38 in VN."}, "notes": ["The spectrum is that of independent particles, without local fields or spin–orbit coupling. The free electrons' damping isn't calculated, but taken as 0.1 eV. The transitions between bands are smeared by 0.1 eV, and their lifetimes, which would smooth peaks and dips, are left out.", "A reflectance is a flat surface's at normal incidence, and the colour is that of its mirror reflection in daylight. They and ε are means over polarisations. The film is free-standing and has that mean ε, and the sunlight is AM1.5G. The sphere is far smaller than the wavelength, and a value for a range is a mean over photon energy. The dip is the lowest clear local minimum from 390 to 750 nm, and its place is only rough.", "The lowest plasmon is taken as the first energy at which ε₁ rises through zero with an ε₂ under 2, or under 5 if that zero is sharp. The strongest peak of energy loss can lie far higher. Over 8 eV ε₁ often grazes zero, so the plasmon can be many eV wide, and another zero could have counted. Its energy hasn't been tested against measurement."], "values": {"unscreened_plasma_energy_of_free_electrons_eV": 3.27, "least_unscreened_plasma_energy_over_polarisations_eV": 2.97, "polarisation_of_plasmon_and_onset": "across c", "lowest_plasmon_eV": 11.98, "interband_onset_eV": null, "reflectance_percent": {"450 nm": 49, "550 nm": 56, "633 nm": 55, "650 nm": 54}, "permittivity_at_633_nm": {"ε1": 9.2, "ε2": 25}, "dip_in_reflectance": {"wavelength_nm": 470, "reflectance_percent": 49}, "interband_ε2": {"0.5 eV": 12, "0.75 eV": 9.4, "1 eV": 8.5, "1.25 eV": 9.0, "1.5 eV": 13, "2 eV": 25, "3 eV": 19, "5 eV": 5.5}, "colour_CIELAB": {"L*": 79, "a*": 0, "b*": 6, "C*": 6}, "sunlight_absorbed_by_an_opaque_piece_percent": 51, "daylight_through_a_10_nm_film_percent": 19, "width_of_hyperbolic_range_eV": 0.0, "absorption_of_a_small_sphere_in_water_um2_per_um3": {"400 to 700 nm": 11, "700 to 1350 nm": 3.5}, "mean_interband_ε2_from_800_to_2500_nm": 9.9}, "structure": {"cell": {"a": 4.655, "c": 12.422}, "sites": [["Ca", "2a", 0, 0, 0], ["Mg", "4d", 0, 0.5, 0.25], ["Sn", "4e", 0, 0, 0.3863]], "relaxed_in": "r²SCAN", "starting_structure": "a calculated one from the Alexandria database"}, "ground_state": {"method": "r²SCAN", "program": "dft", "energy_above_hull_meV_per_atom": 58, "magnetic_order": "none"}, "notes_on_the_results": {"notes": ["The free electrons' plasma energy is 3.27 eV (3.4 across c and 3.0 along c). The plasmon is given for light polarised across c, where the crystal conducts best. That polarisation's ε₁ first rises through zero at 0.89 eV, but with an ε₂ of 5.2 that is too damped to count as a plasmon. The lowest zero that is sharp, or has little loss, is the plasmon at 11.98 eV.", "Up to 8 eV, the mean ε₂ of the transitions between bands has a local peak of 26 at 1.9 eV. For light polarised across c, the ε₂ of the transitions between bands is already over 1 at 0.3 eV, the lowest energy that is looked at, so no onset is given. A clear window, in which it stays under 1 just above the plasmon, is looked for only where the plasmon lies under 5 eV.", "At 633 nm, by axis, ε is 19 + 18i across c and −11 + 39i along c. Depending on the polarisation, it reflects 48% across c and 69% along c, a contrast of 21 points.", "Between 0.5 and 5 eV, a small sphere of it in water absorbs with its most prominent peak at 0.84 eV, where its cross-section for each volume is 11 μm² per μm³ and ε is −2.4 + 5.6i for the polarisation that absorbs most. By 5 eV that cross-section has risen further, to 82. The sphere's plasmon needs ε₁ near −3.5 and a small ε₂.", "From 1.83 eV to 3.52 eV, ε₁ is negative for one polarisation and positive for another, and that is the widest of several such stretches. But to count as hyperbolic it has to be larger in size than ε₂ in both, and no such range is 0.05 eV wide. Within that stretch it comes nearest at 2.08 eV, where ε is 15 + 25i across c and −11 + 29i along c."]}, "run_times": {"this_property": ["r²SCAN single point with independent-particle optics (5 atoms, 512 k-points, 73 bands, k·p interpolation between the k-points): 56 s on 4 vCPUs (AMD EPYC)."]}}